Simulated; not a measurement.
{"formula": "Pd4AuSb", "space_group": "C2/m", "property": "relaxed structure and formation energy", "method": {"name": "r²SCAN", "program": "dft", "known_error": "On alloys and other crystals with few anions or none in our tests, it missed measured formation enthalpies by 0.05 eV per atom and volumes by 1.5% on average. Its competing phases and elements may have used any of our builds. Put on one zero, their energies agreed within 0.13 meV per atom in nine of ten, but about one magnetic run in fifty ended in another state."}, "notes": ["A learned potential took the relaxation's first steps, and DFT finished it. No distortion of lower symmetry was looked for, except any that an order of spins or orbitals brings, so the crystal may be unstable against one.", "The values with spin–orbit coupling rest on a further run, with no atom moved. All the others leave it out.", "The hull is built from a list of measured and predicted phases of these elements, in the same method. Most of those were relaxed by a learned potential and then loosely by DFT, which in a few left the potential's cell as it was.", "In our tests the cohesive energies of 22 transition metals missed by 0.4 eV per atom on average, and a compound carries its elements' errors in proportion.", "The states at the Fermi level are averaged over about 0.1 eV.", "A label such as Pd1 counts that element's sites, in the structure's order.", "The formation energy is relative to fcc Pd (ferromagnetic in r²SCAN, unlike the real metal; the moments lower that metal by about 10 meV per Pd atom), fcc Au and rhombohedral Sb.", "Our list of phases has no other structure of this formula, so none was compared."], "structure": {"cell": {"a": 4.875, "b": 8.569, "c": 4.842, "beta": 105.47}, "sites": [["Pd", "4g", 0, 0.3353, 0], ["Pd", "4h", 0, 0.1652, 0.5], ["Au", "2a", 0, 0, 0], ["Sb", "2d", 0, 0.5, 0.5]], "relaxed_in": "r²SCAN", "before_relaxation": {"source": "a calculated one from the Alexandria database", "space_group": "C2/m", "cell": {"a": 4.917, "b": 8.668, "c": 4.881, "beta": 105.59}, "sites": [["Pd", "4g", 0, 0.3347, 0], ["Pd", "4h", 0, 0.1651, 0.5], ["Au", "2a", 0, 0, 0], ["Sb", "2d", 0, 0.5, 0.5]]}}, "values": {"formation_energy_eV_per_atom": -0.274, "energy_above_hull_meV_per_atom": 50, "cohesive_energy_eV_per_atom": 4.0, "band_gap_eV": 0.0, "states_at_fermi_level_per_eV_per_atom": 0.45, "unenhanced_sommerfeld_coefficient_mJ_per_K2_per_mol_of_atoms": 1.05, "density_g_per_cm3": 12.68, "volume_Å3_per_atom": 16.24, "magnetic_order": "none", "formation_energy_with_spin_orbit_eV_per_atom": -0.27, "band_gap_with_spin_orbit_eV": 0.0, "states_at_fermi_level_with_spin_orbit_per_eV_per_atom": 0.46, "dimensions_of_bonding": 3, "is_polar": false, "nearest_neighbours_Å": {"Pd–Au": 2.8, "Pd–Sb": 2.8}, "neighbours": {"Pd1": "2 Sb at 2.80 Å, 3 Au (2 at 2.82 and 1 at 2.87 Å) and 7 Pd at 2.82 to 2.94 Å [cuboctahedron]", "Pd2": "2 Au at 2.80 Å, 3 Sb (2 at 2.82 and 1 at 2.87 Å) and 7 Pd (3 at 2.83, 2 at 2.84 and 2 at 2.94 Å) [cuboctahedron]", "Au": "10 Pd (4 at 2.80, 4 at 2.82 and 2 at 2.87 Å) and 2 Sb at 2.94 Å [cuboctahedron]", "Sb": "10 Pd (4 at 2.80, 4 at 2.82 and 2 at 2.87 Å) and 2 Au at 2.94 Å [cuboctahedron]"}, "lowest_mixture_of_other_formulas": [{"formula": "Pd5Au2Sb", "space_group": "I4/mmm", "share_of_atoms": 0.667, "formation_energy_eV_per_atom": -0.273, "structure_is_from": "Alexandria"}, {"formula": "Pd20Sb7", "space_group": "R-3", "share_of_atoms": 0.3, "formation_energy_eV_per_atom": -0.439, "structure_is_from": "the Materials Project"}, {"formula": "Pd5Sb", "space_group": "C2/m", "share_of_atoms": 0.033, "formation_energy_eV_per_atom": -0.315, "structure_is_by_analogy": true}], "energy_above_that_mixture_meV_per_atom": 50}, "notes_on_the_results": {"notes": ["No lower state came from starting with parallel spins."]}, "run_times": {"relaxation_and_ground_state": ["The learned potential PET-MAD, first guess at the structure, which DFT may not use (6 atoms): 11 s on 4 vCPUs (AMD EPYC).", "r²SCAN single point, 5 runs (6 atoms): from 13 s (96 k-points, spin-polarised) to 32 s (10×10×10 k-mesh) on 4 vCPUs (AMD EPYC), summing to 92 s.", "r²SCAN relaxation, 2 runs (6 atoms): 14 s (432 k-points, 7 steps) and 21 s (10×10×10 k-mesh, 4 steps) on 16 vCPUs (AMD EPYC).", "r²SCAN single point with band energies (6 atoms, 8×8×8 k-mesh, bands at 617 k-points): 17 s on 16 vCPUs (AMD EPYC).", "r²SCAN single point with density of states (6 atoms, 192 k-points, 1,536-point k-mesh for the density of states): 11 s on 16 vCPUs (AMD EPYC).", "r²SCAN+SOC single point with density of states (6 atoms, 192 k-points, 1,536-point k-mesh for the density of states): 43 s on 16 vCPUs (AMD EPYC).", "Together these used 35 vCPU-minutes."]}}